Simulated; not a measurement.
{"formula": "CaPd7", "space_group": "Fm-3m", "property": "orbital make-up of the electronic states", "method": {"name": "r²SCAN, with Löwdin's projections of the states", "program": "our DFT code", "known_error": "In our tests on 61 crystals, our DFT code and VASP agreed within 0.05 eV on a centre and 1 point on a share nine times in ten, but another choice of orbitals often changes a share by 10 to 60% of itself, and typically moves a centre by 0.1 eV, or by 0.3 for an early metal's d and 0.7 for a metal's p."}, "notes": ["Our DFT code projects the states on free atoms' orbitals, made orthogonal by Löwdin's method, and our own script averages over energy, so counts and shares are approximate.", "A shell's centre is the mean energy of the middle 80% of its filled states, over all its element's atoms, and its marks are the means around their 10% and 90% points. Its count includes its share of the bonds, so a formally empty shell has one too.", "Energies are from the Fermi level, and states are counted down to −12 eV. A shell may have gaps between its marks, so its centre is a mean and needn't be a level. Weight in a distant band can pull a mark far out, and the centre too.", "Densities of states are of both spins, and are converged to about 5%, except beside narrow peaks and in dips. Those at the Fermi level are averaged over about 0.1 eV, so beside a steep edge they take in its tail.", "The rest of the states lies in shells that aren't named, such as most elements' outer s, or in no orbital, as between the atoms. Most metals' empty p shells aren't projected on, so their neighbours' counts and shares take in part of that weight.", "The empty d shell of Ca is projected on for the shares, and not for the counts.", "The d shell of Ca is wide enough to take in part of the neighbours' states, so its weight at the Fermi level can be too high."], "structure": {"cell": {"a": 7.964}, "sites": [["Ca", "4a", 0, 0, 0], ["Pd", "4b", 0.5, 0.5, 0.5], ["Pd", "24d", 0, 0.25, 0.25]], "relaxed_in": "r²SCAN", "starting_structure": "a calculated one from the Alexandria database"}, "values": {"filled_shells": {"Pd 4d": {"electrons_per_atom": 9.4, "centre_eV": -2.37, "lower_mark_eV": -4.1, "upper_mark_eV": -0.6}}, "states_at_the_fermi_level_per_eV_per_atom": 1.44, "mean_states_per_eV_per_atom_in_ranges_from_the_fermi_level": {"−1.5 to 0 eV": 1.63, "−0.3 to 0 eV": 1.78, "0 to 0.3 eV": 0.74, "0 to 1.5 eV": 0.34}, "shares_at_the_fermi_level_percent": {"Pd 4d": 95, "Ca 3d": 1, "the rest": 5}, "states_at_the_fermi_level_per_eV_per_atom_of_its_element": {"Ca 3d": 0.067, "Pd 4d": 1.56}}, "ground_state": {"method": "r²SCAN", "program": "our DFT code", "energy_above_hull_meV_per_atom": 4, "magnetic_order": "none"}, "notes_on_the_results": {"notes": ["Within 1.5 eV of the Fermi level the density of states, per eV and atom and averaged over about 0.1 eV, is highest (2.20) at the lower end of that range. Within 1.5 eV of the Fermi level it is lowest (0.23) at +0.55 eV."]}, "run_times": {"this_property": ["Our DFT code, r²SCAN single point with density of states, 2 runs (8 atoms, 8×8×8 k-mesh, 14×14×14 k-mesh for the density of states): 23 to 24 s each on 4 vCPUs (AMD EPYC).", "Of these, the runs added for the analysis of the shells (methods run: r²SCAN) used 92 vCPU-seconds.", "Of these, the runs added for the analysis of the Fermi level (methods run: r²SCAN) used 96 vCPU-seconds.", "A calculation may also rest on runs that weren't added for it."]}}